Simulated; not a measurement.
{"formula": "NdAuAl", "space_group": "Pnma", "property": "optical response and colour of a metal", "method": {"name": "r²SCAN", "program": "our DFT code", "known_error": "In our tests on 21 metals, its reflectance near 633 nm missed the measured one by 4 percentage points in the median, but by 19 to 28 in copper, TiN and AuAl₂, and in an earlier test by 38 in VN."}, "notes": ["The spectrum is that of independent particles, without local fields or spin–orbit coupling. The free electrons' damping isn't calculated, but taken as 0.1 eV. The transitions between bands are smeared by 0.1 eV, and their lifetimes, which would smooth peaks and dips, are left out.", "A reflectance is a flat surface's at normal incidence, and the colour is that of its mirror reflection in daylight. They and ε are means over polarisations. The film is free-standing and has that mean ε, and the sunlight is AM1.5G. The sphere is far smaller than the wavelength, and a value for a range is a mean over photon energy.", "r²SCAN puts the filled d bands of Au too high, so any transitions from them begin too low, in a true metal by some tenths of an eV. The 4f electrons of Nd are held in the core, so every transition from or to them is missing.", "The lowest plasmon is taken as the first energy at which ε₁ rises through zero with an ε₂ under 2, or under 5 if that zero is sharp. The strongest peak of energy loss can lie far higher. Over 8 eV ε₁ often grazes zero, so the plasmon can be many eV wide, and another zero could have counted. Its energy hasn't been tested against measurement.", "The remaining notes are on the crystal's structure and ground state.", "Nd is calculated as trivalent, with its 4f electrons held in the core, so their moment and levels are left out. Its PAW file is pslibrary's, regenerated with an added f projector that was set by agreement with VASP.", "The ground state's values with spin–orbit coupling are our DFT code's without it, plus the changes that VASP finds in r²SCAN, since our DFT code can't add it with our PAW files that hold 4f electrons in the core."], "caution": "The crystal's structure or ground state is in some doubt; see the notes after the results.", "values": {"unscreened_plasma_energy_of_free_electrons_eV": 3.21, "least_unscreened_plasma_energy_over_polarisations_eV": 2.83, "polarisation_of_plasmon_and_onset": "along b", "lowest_plasmon_eV": 13.07, "interband_onset_eV": null, "reflectance_percent": {"450 nm": 42, "550 nm": 52, "633 nm": 56, "650 nm": 56}, "permittivity_at_633_nm": {"ε1": -3.5, "ε2": 18}, "interband_ε2": {"0.5 eV": 49, "0.75 eV": 37, "1 eV": 42, "1.25 eV": 30, "1.5 eV": 22, "2 eV": 17, "3 eV": 9.2, "5 eV": 7.9}, "plasmonic_quality_−ε1/ε2_at_633_nm": 0.2, "colour_CIELAB": {"L*": 77, "a*": 2, "b*": 10, "C*": 11}, "sunlight_absorbed_by_an_opaque_piece_percent": 43, "daylight_through_a_10_nm_film_percent": 33, "width_of_hyperbolic_range_eV": 0.0, "absorption_of_a_small_sphere_in_water_um2_per_um3": {"400 to 700 nm": 21, "700 to 1350 nm": 5.7}, "mean_interband_ε2_from_800_to_2500_nm": 35}, "structure": {"cell": {"a": 7.501, "b": 4.561, "c": 7.789}, "sites": [["Nd", "4c", 0.0095, 0.25, 0.195], ["Au", "4c", 0.2975, 0.25, 0.9078], ["Al", "4c", 0.1728, 0.25, 0.5807]], "relaxed_in": "r²SCAN", "starting_structure": "a calculated one from the Materials Project"}, "ground_state": {"method": "r²SCAN", "program": "our DFT code", "energy_above_hull_meV_per_atom": 0, "magnetic_order_without_4f_moments": "none"}, "notes_on_the_results": {"notes": ["The free electrons' plasma energy is 3.21 eV (2.9 along a, 3.8 along b and 2.8 along c). The plasmon is given for light polarised along b, where the crystal conducts best. That polarisation's ε₁ first rises through zero at 2.25 eV, but with an ε₂ of 8.1 that is too damped to count as a plasmon. The lowest zero that is sharp, or has little loss, is the plasmon at 13.07 eV.", "For light polarised along b, the ε₂ of the transitions between bands is already over 1 at 0.3 eV, the lowest energy that is looked at, so no onset is given. A clear window, in which it stays under 1 just above the plasmon, is looked for only where the plasmon lies under 5 eV.", "At 633 nm, by axis, ε is −7.4 + 14i along a, −1.8 + 11i along b and −1.4 + 29i along c. Depending on the polarisation, it reflects 61% along a, 47% along b and 60% along c, a contrast of 14 points.", "The absorption of a small sphere of it in water has no strong, clear peak between 0.5 and 5 eV, but rises to 63 μm² per μm³ by 5 eV. The sphere's plasmon needs ε₁ near −3.5 and a small ε₂.", "From 2.26 eV to 3.90 eV, ε₁ is negative for one polarisation and positive for another, and that is the widest of several such stretches. But to count as hyperbolic it has to be larger in size than ε₂ in both, and no such range is 0.05 eV wide. Within that stretch it comes nearest at 2.52 eV, where ε is 0.04 + 7.7i along a, 3.9 + 8.8i along b and −6.9 + 12i along c.", "The remaining notes are on the crystal's structure and ground state.", "Learned potentials relaxed some other structures of this formula and put them higher, and DFT didn't calculate them, so one may still be lower."]}, "run_times": {"this_property": ["Our DFT code, r²SCAN single point with independent-particle optics (12 atoms, 224 k-points, 96 empty bands): 48 min on 4 vCPUs (AMD EPYC)."]}}